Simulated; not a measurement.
{"formula": "RhSbSe3", "space_group": "Pnma", "property": "effective masses", "method": {"name": "r²SCAN without spin–orbit coupling or phonons, as the bare bands' conductivity masses, averaged over each edge's carriers at 300 K", "program": "The DFT code and BoltzTraP2 26.3.1", "known_error": "We have no test on the edges of a gap that may lie between d levels, whose masses depend strongly on the functional."}, "notes": ["A carrier's mass is the harmonic mean over directions.", "The distance to the next band is the least at one k-point, among the states within 0.1 eV of the edge.", "Spin–orbit coupling on its heavy atoms can change the masses markedly.", "Coordinates of k are in the reciprocal axes of the conventional cell."], "caution": "The crystal's structure or ground state is in some doubt; see the notes after the results.", "values": {"electron_mass_mₑ": 0.64, "electron_masses_by_direction_mₑ": {"along c": 0.5, "along a": 0.66, "along b": 0.82}, "electron_density_of_states_mass_mₑ": 1.4, "effective_density_of_conduction_states_at_300_K_per_cm3": 4.3e+19, "conduction_bottom_at": "zone-boundary point k = (0, 0.5, 0.5)", "distance_to_the_next_conduction_band_eV": 0.0, "hole_mass_mₑ": 0.65, "hole_masses_by_direction_mₑ": {"along a": 0.46, "along b": 0.56, "along c": 1.4}, "hole_density_of_states_mass_mₑ": 0.81, "effective_density_of_valence_states_at_300_K_per_cm3": 1.8e+19, "valence_top_at": "Γ", "distance_to_the_next_valence_band_eV": 0.09}, "structure": {"cell": {"a": 9.211, "b": 3.828, "c": 13.118}, "sites": [["Rh", "4c", 0.1635, 0.25, 0.047], ["Sb", "4c", 0.013, 0.25, 0.666], ["Se", "4c", 0.1752, 0.25, 0.4911], ["Se", "4c", 0.2963, 0.25, 0.2111], ["Se", "4c", 0.4948, 0.25, 0.602]], "relaxed_in": "r²SCAN", "starting_structure": "a calculated one from the Alexandria database"}, "ground_state": {"method": "r²SCAN", "program": "dft", "energy_above_hull_meV_per_atom": 24, "magnetic_order": "none"}, "notes_on_the_results": {"notes": ["Two bands meet at the conduction bottom, to within 5 meV.", "The remaining notes are on the crystal's structure and ground state.", "Without spin–orbit coupling, a narrow gap in r²SCAN of a compound of Sb, Te, Hg or Tl can be too wide as well as too narrow."]}, "run_times": {"this_property": ["r²SCAN single point with band energies, 6 runs (20 atoms, 48 k-points): from 19 s (bands at 36 k-points) to 51 s (bands at 320 k-points) on 16 vCPUs, summing to 3.4 min.", "BoltzTraP2, band interpolation and Boltzmann transport (20 atoms, 8 bands, 728 irreducible k-points): 17 s on 4 vCPUs (AMD EPYC).", "Together these used 55 vCPU-minutes."]}}